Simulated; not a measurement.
{"defect": "W in place of Mo", "place": "in the electrode's outer plane at interface 1", "stack": "amorphous Al₂O₃ between Mo(110) electrodes with 6.2 more O per nm²", "series": ["The electrode's outermost Mo site at interface 1, in a stack of amorphous Al₂O₃ between Mo(110) electrodes with 6.2 more O per nm², by what takes it", "W in place of Mo, in a stack of amorphous Al₂O₃ between Mo(110) electrodes with 6.2 more O per nm², by its depth"], "model": "The clean cell has 259 atoms and an area of 112 Å², with sides of 10.3 and 10.9 Å. It repeats the electrode and the oxide with no vacuum, so it's a shorted capacitor with two interfaces, whose outer planes of metal are 19.3 Å apart. The electrode is 5 atomic planes of bcc Mo(110). It has r²SCAN's lattice. The oxide has 7 O atoms beyond its formula for each interface. So thin a glass lies partly in layers along the electrodes. The learned potential PET-MAD melted the oxide and cooled it over 19 ps to its bulk's density, with springs that kept the electrode whole and the layers from mixing. r²SCAN took one of 3 such stacks, in which less space charge was frozen than in the lowest, tried 14 local disturbances on it (none of the last round lowered it by over 0.06 eV), and relaxed its atoms and period. It is one model, and a real interface has many structures. A barrier comes from a straight line through the oxide's inner potentials, extended towards the metal, though in a glass they can bend. ", "method": "Plane-wave PAW DFT, with waves that fade out about a cutoff of 510 eV and end at 561, a shifted 2×2×1 k-mesh and 0.2 eV of Gaussian smearing, extrapolated to none. The meta-GGA r²SCAN relaxed all the atoms. The screened hybrid HSE06, the meta-GGA LAK and the GGA PBEsol are single points on its structures. Each functional's last run had a search for lower electronic states, and a free spin unless a note says otherwise. A hybrid gives the oxide the widest gap of these, and is the least suited to the metal. The learned potential PET-MAD relaxed 11 starts at this site. r²SCAN relaxed 2 of the resulting forms. Before r²SCAN's lowest form was chosen, another learned potential relaxed 64 distortions of the best so far, and r²SCAN relaxed 2 of the new forms that it gave. The lattice is the clean stack's. Every formation energy includes r²SCAN's step to a 4×4×1 mesh, which is −0.00 eV. The oxide's band edges are its bulk's in the same functional, lined up by the potential at its inner atoms. A glass's lie in the tails of its bands. The cell is neutral, so any charge on the defect comes from the electrodes, whose Fermi level sets it. Every value is for this cell's 8.9 × 10¹³ defects per cm², with no correction to a lone defect. Inside the oxide that density favours smaller charges, lowers a positive defect's levels and raises a negative one's. No value has vibrations or temperature.", "known_errors": "Against 10 measured barriers for electrons, in stacks with stoichiometric interfaces, HSE06 was 1.34 eV off on average (42% of their size), mostly too low. That failed our check, as it did no better between like cases than predicting no change. Against 8 measured barriers for electrons, in stacks with oxidised interfaces, HSE06 was 0.80 eV off on average (25% of their size), mostly too low. That failed our check, as it did no better between like cases than predicting no change. A defect's shift of the barrier had the measured sign in 9 of 9 cases in HSE06, as a median over sites, though 7 of those medians were under 0.1 eV. No formation energy or size of a shift was checked. Where this model's barriers differ from a real gate's, a defect inside the oxide can take another charge there, and its energy differs by about its charge times that. In r²SCAN, doubling the cell's area (at one k-point) lowered the formation energies of charged defects inside the oxide by 0.07 to 0.21 eV in HfO₂ (four cases, averaging 3.5% of their mean size) and by 0.4 to 0.5 eV in SiO₂ (three, 23%). It moved two in amorphous Al₂O₃ by −0.1 and +0.7 eV, the second of which had rebuilt the small cell's glass, and two at an interface by up to 0.06 eV. A harder search, from other random starts, agreed within 0.02 eV in 22 of 23 sampled cases, and lowered one O vacancy in a glass by 1.4 eV (23%). Both used only PET-MAD. Further starts from another learned potential lowered 5 of 50 cases by over 0.1 eV, by a median of 0.4 eV (19%) and up to 4.8, and the method says whether this case had those. No search annealed, so a lower form can still be missed, above all in a glass.", "notes": ["The barrier's shift is this form's, and not the defect's in general. In r²SCAN another form is as low, within 0.01 eV, and at this cell's density shifts it by +0.33 eV instead of −0.01."], "conventions": "A formation energy exchanges atoms with bcc W and bcc Mo. A solid element has its r²SCAN structure and no spin, and a hybrid's energy for a metal is a doubtful zero. Edges and peaks count from the Fermi level, and the near atoms' places from the defect, with z rising through the oxide from interface 1 to 2. The barrier runs from the Fermi level to the oxide's conduction edge. The bands' shift fades towards a far electrode because the two are shorted. The barrier's shift follows that of the bands back to the nearer interface, and a positive one raises the electrode's effective work function.", "the_site_in_the_clean_stack_in_r²SCAN": [{"atom": "Mo72", "bonds_angstrom": ["O 2.29", "O 2.29", "O 2.38", "Mo 2.50", "Mo 2.73", "Mo 2.84", "Mo 2.92", "Mo 3.26", "Mo 3.29"], "bader_charge": 0.61}], "formation_energy_eV": {"HSE06": 0.25, "LAK": 0.45, "r²SCAN": 0.31, "PBEsol": 0.23}, "electron_barrier_of_the_clean_interface_eV": {"HSE06": 1.79, "LAK": 1.5, "r²SCAN": 1.46, "PBEsol": 1.01}, "shift_of_that_barrier_eV": {"HSE06": -0.02, "LAK": -0.02, "r²SCAN": -0.01, "PBEsol": -0.01}, "agreement_of_the_functionals": {"formation_energy": "the same sign in all, with a spread of 0.22 eV, or 71% of its mean size", "shift_of_the_barrier": "within 0.02 eV of zero in all, with a spread of 0.01 eV"}, "relaxed_structure": {"r²SCAN": {"bonds_angstrom": {"W260": {"O165": 2.15, "O216": 2.24, "O163": 2.42, "Mo68": 2.57, "Mo55": 2.84, "Mo60": 2.87, "Mo59": 3.24, "Mo56": 3.3}}, "largest_move_of_a_host_atom_angstrom": {"within 5 Å": 0.18, "beyond": 0.04}, "near_atoms_angstrom": {"W260": [0.0, 0.0, 0.0], "O165": [1.1, -1.53, 1.03], "O216": [-1.81, -0.68, 1.12], "O163": [0.39, 0.46, 2.35], "Mo68": [-0.21, 2.55, -0.23], "Mo73": [-2.65, 0.58, -0.29], "Mo55": [1.14, 0.96, -2.42], "Mo60": [-1.22, -1.11, -2.35], "Mo79": [2.81, -0.63, -0.26], "Mo76": [0.18, -3.09, -0.2], "Al201": [1.27, -1.03, 2.77], "Mo77": [-2.34, -2.23, -0.18], "Mo59": [1.37, -1.7, -2.39], "Mo75": [2.36, 2.22, -0.24], "Mo56": [-1.46, 1.63, -2.46], "Al197": [0.44, 2.08, 2.91], "O215": [-0.33, 3.19, 1.81]}}}, "other_minima_without_the_electronic_search": {"r²SCAN": [{"eV_higher": 0.49, "bonded_to": "seven Mo and two O"}]}, "electrons": {"HSE06": {"oxide_edges_nearest_the_defect_in_the_clean_stack_eV": {"valence": -3.65, "conduction": 1.79}, "bader_charges": {"W260": 0.68, "O165": -1.42, "O216": -1.35, "O163": -1.63, "Mo68": 0.3, "Mo55": 0.07, "Mo60": 0.06}, "their_changes_from_the_clean_stack": {"O165": 0.0, "O216": 0.0, "O163": 0.0, "Mo68": -0.01, "Mo55": 0.01, "Mo60": 0.02}, "spin_on_the_near_atoms_muB": 0.0, "shift_of_the_oxide's_bands_eV_by_distance_from_that_interface": {"4 Å": -0.01, "7 Å": -0.01, "10 Å": 0.0, "13 Å": 0.0, "16 Å": 0.0}}, "LAK": {"oxide_edges_nearest_the_defect_in_the_clean_stack_eV": {"valence": -2.98, "conduction": 1.5}, "bader_charges": {"W260": 0.62, "O165": -1.44, "O216": -1.37, "O163": -1.64, "Mo68": 0.31, "Mo55": 0.09, "Mo60": 0.09}, "their_changes_from_the_clean_stack": {"O165": 0.0, "O216": 0.0, "O163": 0.0, "Mo68": -0.01, "Mo55": 0.02, "Mo60": 0.03}, "spin_on_the_near_atoms_muB": 0.0, "shift_of_the_oxide's_bands_eV_by_distance_from_that_interface": {"4 Å": -0.01, "7 Å": -0.01, "10 Å": 0.0, "13 Å": 0.0, "16 Å": 0.0}}, "r²SCAN": {"oxide_edges_nearest_the_defect_in_the_clean_stack_eV": {"valence": -2.92, "conduction": 1.46}, "bader_charges": {"W260": 0.64, "O165": -1.41, "O216": -1.34, "O163": -1.63, "Mo68": 0.3, "Mo55": 0.07, "Mo60": 0.06}, "their_changes_from_the_clean_stack": {"O165": 0.0, "O216": 0.0, "O163": 0.0, "Mo68": -0.01, "Mo55": 0.01, "Mo60": 0.02}, "spin_on_the_near_atoms_muB": 0.0, "shift_of_the_oxide's_bands_eV_by_distance_from_that_interface": {"4 Å": -0.01, "7 Å": -0.01, "10 Å": 0.0, "13 Å": 0.0, "16 Å": 0.0}}, "PBEsol": {"oxide_edges_nearest_the_defect_in_the_clean_stack_eV": {"valence": -2.6, "conduction": 1.01}, "bader_charges": {"W260": 0.65, "O165": -1.35, "O216": -1.29, "O163": -1.58, "Mo68": 0.27, "Mo55": 0.05, "Mo60": 0.04}, "their_changes_from_the_clean_stack": {"O165": 0.0, "O216": 0.0, "O163": 0.0, "Mo68": -0.01, "Mo55": 0.01, "Mo60": 0.02}, "spin_on_the_near_atoms_muB": 0.0, "shift_of_the_oxide's_bands_eV_by_distance_from_that_interface": {"4 Å": 0.0, "7 Å": 0.0, "10 Å": 0.0, "13 Å": 0.0, "16 Å": 0.0}}}, "run_times": ["search of the defect's forms with the learned potential PET-MAD (259 atoms): 253 s on 16 vCPUs (AMD EPYC).", "relaxation with r²SCAN, 5 runs (259 atoms): 69 to 408 s each on 16 vCPUs (AMD EPYC, AMD EPYC 9755, Intel Xeon, Intel Xeon 6975P-C).", "single point with r²SCAN, 4 runs (259 atoms): 315 to 1,652 s each on 16 vCPUs (AMD EPYC, Intel Xeon).", "relaxations with a learned potential, and not DFT (259 atoms): 12 s on one shared H100.", "single point with HSE06 (259 atoms): 155 s on one H200.", "run in the DFT code that needed a larger machine (259 atoms): 2,677 s on 32 vCPUs (AMD EPYC).", "single point with HSE06 (259 atoms): 165 s on one H100.", "single point with LAK, 2 runs (259 atoms): 894 to 1,258 s each on 16 vCPUs (AMD EPYC, Intel Xeon).", "single point with PBEsol, 2 runs (259 atoms): 379 to 866 s each on 16 vCPUs (AMD EPYC, AMD EPYC 9755)."]}